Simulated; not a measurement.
{"formula": "Rb2Na2CeO4", "space_group": "C2/m", "property": "electric field gradients and quadrupole couplings", "method": {"name": "r²SCAN", "program": "dft", "known_error": "In our tests on 74 crystals, 83 quadrupole couplings of various elements lay typically 10% from the measured ones, and within 25% four times in five, though small ones can be far off."}, "notes": ["The gradients are for atoms at rest. Vzz is the tensor's principal value of largest size. A coupling is the size of eQVzz/h, for the isotope's tabulated quadrupole moment Q (Stone, IAEA, INDC(NDS)-0833, 2021). A site's number counts its element's sites in the structure's order.", "Spin–orbit coupling is left out, which can move the gradients at and beside Ce. In our tests it moved some heavy elements' by next to nothing, and Bi's in Bi₂Se₃ by over half.", "The remaining notes are on the crystal's structure and ground state.", "The gap in r²SCAN is typically 20 to 30% too narrow, by our tests."], "caution": "Some of these results are doubtful; see the notes after them.", "structure": {"cell": {"a": 13.012, "b": 3.7, "c": 9.13, "beta": 129.79}, "sites": [["Rb", "4i", 0.1697, 0, 0.7758], ["Na", "4i", 0.3507, 0, 0.6211], ["Ce", "2a", 0, 0, 0], ["O", "4i", 0.1985, 0, 0.2882], ["O", "4i", 0.439, 0, 0.0909]], "relaxed_in": "r²SCAN", "starting_structure": "a calculated one from the Alexandria database"}, "values": {"sites": {"Rb": {"Vzz_1e21_V_per_m2": -8.97, "asymmetry": 0.97, "isotope": "87Rb", "quadrupole_coupling_size_MHz": 29.0, "highest_NQR_line_MHz": 16.6}, "Na": {"Vzz_1e21_V_per_m2": 1.68, "asymmetry": 0.84, "Vzz_axis": "at 57° to its shortest bond (to O)", "isotope": "23Na", "quadrupole_coupling_size_MHz": 4.22, "highest_NQR_line_MHz": 2.34}, "Ce": {"Vzz_1e21_V_per_m2": 21.7, "asymmetry": 0.01}, "O1": {"Vzz_1e21_V_per_m2": -1.67, "asymmetry": 0.24, "isotope": "17O", "quadrupole_coupling_size_MHz": 1.03, "highest_NQR_line_MHz": 0.306}, "O2": {"Vzz_1e21_V_per_m2": -1.34, "asymmetry": 0.33, "isotope": "17O", "quadrupole_coupling_size_MHz": 0.827, "highest_NQR_line_MHz": 0.243}}}, "ground_state": {"method": "r²SCAN", "program": "dft", "energy_above_hull_meV_per_atom": 0, "magnetic_order": "none"}, "notes_on_the_results": {"notes": ["Where the asymmetry is near 1, Vzz's sign and axis say little."]}, "run_times": {"this_property": ["r²SCAN single point with electric field gradients (9 atoms, 240 k-points): 45 s on 4 vCPUs (Intel Xeon)."]}}